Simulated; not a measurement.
{"formula": "SrCuAgSb2", "space_group": "I-4m2", "property": "Mössbauer parameters", "of": {"nucleus": "121Sb"}, "method": {"name": "r²SCAN+rVV10", "program": "dft", "known_error": "In our tests its isomer shifts missed 16 measured ones by 0.5 mm/s on average, and its quadrupole couplings missed 83 measured ones of various elements, three of them Sb's, by 10% in the median."}, "notes": ["The parameters are for atoms at rest. Velocities are for the γ ray of 37.13 keV. The coupling is eQVzz, for the ground level's tabulated quadrupole moment Q of −543 mb (Stone, IAEA, INDC(NDS)-0833, 2021).", "The isomer shift is against InSb, from the density at the nucleus by a straight line that is fitted to the measured shifts of 16 sites. In our tests that line put InSb itself at +0.47 mm/s, and not at zero. How well it ranks similar crystals hasn't been tested.", "Spin–orbit coupling is left out, which can move the gradients at and beside Sb. In our tests it moved some heavy elements' by next to nothing, and Bi's in Bi₂Se₃ by over half."], "values": {"sites": {"Sb": {"isomer_shift_mm_per_s": 0.32, "quadrupole_coupling_mm_per_s": -11.69, "Vzz_1e21_V_per_m2": 26.7, "asymmetry": 0.04, "Vzz_axis": "along c (towards a neighbouring Sb)"}}}, "structure": {"cell": {"a": 4.559, "c": 11.8}, "sites": [["Sr", "2a", 0, 0, 0], ["Cu", "2c", 0, 0.5, 0.25], ["Ag", "2d", 0, 0.5, 0.75], ["Sb", "4e", 0, 0, 0.3751]], "relaxed_in": "r²SCAN+rVV10", "starting_structure": "a calculated one from the Alexandria database"}, "ground_state": {"method": "r²SCAN+rVV10", "program": "dft", "energy_above_hull_meV_per_atom": 103, "magnetic_order": "none"}, "notes_on_the_results": {"notes": ["By Löwdin's projections, Sb's valence shell holds 1.62 s and 3.87 p electrons, of which the p orbital along the axis of Vzz holds 1.07 electrons, and the two across it 1.40 each on average. These counts move charge from anions to cations, so they compare only between sites with like neighbours, and to about 0.03 electron. In our tests such counts followed large changes of a gradient, but not always those of about 10%. In a few test crystals an s electron was worth about −19 mm/s of shift, and a p electron +1."]}, "run_times": {"this_property": ["r²SCAN+rVV10 single point with electric field gradients (5 atoms, 3,888 k-points): 17 s on 16 vCPUs (AMD EPYC).", "r²SCAN+rVV10 single point with electric field gradients (5 atoms, 1,600 k-points): 35 s on 4 vCPUs (Intel Xeon).", "r²SCAN+rVV10 single point (5 atoms, 864 k-points): 35 s on 4 vCPUs (Intel Xeon).", "Together these used 9.2 vCPU-minutes."]}}